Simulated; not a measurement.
{"formula": "Mg3Ag4In", "space_group": "P4/mmm", "property": "optical response and colour of a metal", "method": {"name": "r²SCAN", "program": "dft", "known_error": "In our tests on 21 metals, its reflectance near 633 nm missed the measured one by 4 percentage points in the median, but by 19 to 28 in copper, TiN and AuAl₂, and in an earlier test by 38 in VN."}, "notes": ["The spectrum is that of independent particles, without local fields or spin–orbit coupling. The free electrons' damping isn't calculated, but taken as 0.1 eV. The transitions between bands are smeared by 0.1 eV, and their lifetimes, which would smooth peaks and dips, are left out.", "A reflectance is a flat surface's at normal incidence, and the colour is that of its mirror reflection in daylight. They and ε are means over polarisations. The film is free-standing and has that mean ε, and the sunlight is AM1.5G. The sphere is far smaller than the wavelength, and a value for a range is a mean over photon energy. The dip is the lowest clear local minimum from 390 to 750 nm, and its place is only rough.", "r²SCAN puts the filled d bands of Ag too high, so any transitions from them begin too low, in a true metal by some tenths of an eV.", "The lowest plasmon is taken as the first energy at which ε₁ rises through zero with an ε₂ under 2, or under 5 if that zero is sharp. The strongest peak of energy loss can lie far higher. Over 8 eV ε₁ often grazes zero, so the plasmon can be many eV wide, and another zero could have counted. Its energy hasn't been tested against measurement."], "values": {"unscreened_plasma_energy_of_free_electrons_eV": 7.69, "least_unscreened_plasma_energy_over_polarisations_eV": 7.58, "polarisation_of_plasmon_and_onset": "none, as they are those of the mean ε", "lowest_plasmon_eV": 8.75, "interband_onset_eV": null, "reflectance_percent": {"450 nm": 76, "550 nm": 69, "633 nm": 63, "650 nm": 61}, "permittivity_at_633_nm": {"ε1": -6.1, "ε2": 28}, "dip_in_reflectance": {"wavelength_nm": 750, "reflectance_percent": 52}, "interband_ε2": {"0.5 eV": 41, "0.75 eV": 25, "1 eV": 9.1, "1.25 eV": 6.1, "1.5 eV": 7.8, "2 eV": 27, "3 eV": 8.3, "5 eV": 2.0}, "plasmonic_quality_−ε1/ε2_at_633_nm": 0.22, "colour_CIELAB": {"L*": 87, "a*": -3, "b*": -5, "C*": 6}, "sunlight_absorbed_by_an_opaque_piece_percent": 24, "daylight_through_a_10_nm_film_percent": 15, "width_of_hyperbolic_range_eV": 0.0, "absorption_of_a_small_sphere_in_water_um2_per_um3": {"400 to 700 nm": 11, "700 to 1350 nm": 5.3}, "mean_interband_ε2_from_800_to_2500_nm": 15}, "structure": {"cell": {"a": 4.694, "c": 6.669}, "sites": [["Mg", "1a", 0, 0, 0], ["Mg", "1b", 0, 0, 0.5], ["Mg", "1c", 0.5, 0.5, 0], ["Ag", "4i", 0, 0.5, 0.2427], ["In", "1d", 0.5, 0.5, 0.5]], "relaxed_in": "r²SCAN", "starting_structure": "a calculated one from the Alexandria database"}, "ground_state": {"method": "r²SCAN", "program": "dft", "energy_above_hull_meV_per_atom": 1, "magnetic_order": "none"}, "notes_on_the_results": {"notes": ["The free electrons' plasma energy is 7.69 eV (7.7 across c and 7.6 along c). With the transitions between bands, the lowest plasmon lies at 8.75 eV, where the mean ε₁ rises through zero and ε₂, with the free electrons' part, is 1.4.", "Up to 8 eV, the mean ε₂ of the transitions between bands has a local peak of 27 at 2.0 eV. It is already over 1 at 0.3 eV, the lowest energy that is looked at, so no onset is given. A clear window, in which it stays under 1 just above the plasmon, is looked for only where the plasmon lies under 5 eV.", "Between 0.5 and 5 eV, a small sphere of it in water absorbs with its most prominent peak at 4.96 eV, where its cross-section for each volume is 245 μm² per μm³ and ε is −3.2 + 2.1i for the polarisation that absorbs most. The sphere's plasmon needs ε₁ near −3.5 and a small ε₂."]}, "run_times": {"this_property": ["r²SCAN single point with independent-particle optics (8 atoms, 392 k-points, 196-point k-mesh for the optics, 105 bands, k·p interpolation between the k-points): 60 s on 4 vCPUs (AMD EPYC)."]}}